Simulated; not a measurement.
{"formula": "FeSb2O4", "space_group": "P4_2/mbc", "property": "the optical frequencies, with the atoms that move in each", "method": {"name": "lattice dynamics at Γ, starting from the crystal as relaxed in r²SCAN+D3", "program": "our DFT code", "run_in": "r²SCAN+D3", "as_run": ["Our DFT code calculated the vibrations at Γ from displacements in r²SCAN+D3, for the relaxed crystal, in its magnetic order."], "in_general": "The harmonic frequencies at the zone centre of the primitive cell are calculated in the ground state's own method and magnetic order, for a metal or an insulator. They leave out the longitudinal shift, anharmonicity and the rest of the zone, so they can't show that a crystal is stable. Against 15 or more crystals' measurements, r²SCAN's and HSE06's highest frequency was typically 2 or 3% off, more if soft. Our DFT code gives the force constants, or VASP the forces on displaced atoms, from which our own scripts take them. The scripts impose the crystal's symmetry and the acoustic sum rule, and find the modes.", "caveats": ["An imaginary frequency means that in r²SCAN+D3 the crystal would distort along that vibration."]}, "notes": ["Our DFT code calculated the vibrations at Γ from displacements in r²SCAN+D3, for the relaxed crystal, in its magnetic order."], "caution": "Some of these results are doubtful; see the notes after them.", "structure": {"cell": {"a": 8.594, "c": 5.854}, "sites": [["Fe", "4d", 0, 0.5, 0.25], ["Sb", "8h", 0.1643, 0.1739, 0], ["O", "8g", 0.1776, 0.6776, 0.25], ["O", "8h", 0.1402, 0.3995, 0]], "relaxed_in": "r²SCAN+D3", "starting_structure": "a measured one from the Crystallography Open Database"}, "values": {"lowest_optical_vibration_at_Γ_in_cm⁻¹": -68, "highest_vibration_at_Γ_without_the_longitudinal_shift_in_cm⁻¹": 713}, "notes_on_the_results": {"notes": ["Optical vibrations at Γ in cm⁻¹, each with the element that has the largest share of its kinetic energy: 68i (×2, 95% O), 46 (×2, 90% Sb), 52 (69% Sb), 54 (79% Sb), 66 (81% Sb), 79 (×2, 55% Sb), 81 (×2, 80% Sb), 87 (52% O), 89 (83% Sb), 106 (54% O), 112 (87% Sb), 119 (92% Sb), 126 (84% Sb), 131 (×2, 61% Sb), 134 (×2, 42% Fe), 138 (50% O), 145 (×2, 44% O), 157 (73% Sb), 166 (60% O), 176 (82% Sb), 179 (×2, 72% O), 179 (64% O), 182 (87% Sb), 194 (92% Sb), 199 (64% Fe), 201 (×2, 74% Fe), 220 (×2, 46% Fe), 240 (×2, 53% Fe), 248 (85% O), 254 (×2, 54% O), 279 (47% Fe), 301 (77% O), 304 (78% O), 306 (74% O), 316 (×2, 77% O), 342 (×2, 50% O), 344 (64% O), 354 (83% O), 379 (89% O), 385 (82% O), 403 (×2, 89% O), 429 (100% O), 449 (×2, 87% O), 462 (90% O), 466 (×2, 96% O), 472 (92% O), 496 (98% O), 510 (92% O), 565 (×2, 93% O), 565 (×2, 93% O), 570 (93% O), 570 (93% O), 583 (93% O), 601 (×2, 93% O), 605 (94% O), 629 (95% O), 669 (92% O), 688 (94% O), 692 (×2, 94% O), 713 (94% O). In a polar crystal these are the transverse frequencies.", "An imaginary frequency means that in r²SCAN+D3 the crystal would distort along that vibration. Moving the atoms along the vibration at 68i cm⁻¹ would lower the space group to C2/c or P2_1/c, or further, depending on how its components are combined.", "By site, the lowest vibration's kinetic energy is 51% O2 and 44% O1.", "With an imaginary vibration, no element's frequency in step with its copies is given, nor the root mean square of all."], "on_the_method": {"caveats": ["D3's coefficients change steeply with this crystal's size, which may have given it a false cell, energy, modulus or magnetic order."]}}, "run_times": {"this_calculation": ["Our DFT code, r²SCAN+D3 finite-difference Γ-point phonons with their ground state (28 atoms, 90 k-points, spin-polarised): 39 min on 16 vCPUs (Intel Xeon)."]}}